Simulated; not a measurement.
{"formula": "Zr2NbAl2", "space_group": "P4/mbm", "property": "plasma frequency and Fermi velocity", "method": {"name": "r²SCAN", "program": "The DFT code and BoltzTraP2 26.3.1", "known_error": "In our tests on 28 metals, its plasma frequencies missed the measured ones by 13% in the median and were mostly too high, most of all in the magnets Fe and FeSn, at 1.7 and 2.6 times the measured."}, "notes": ["BoltzTraP2 interpolated the bands from 150 irreducible k-points. The sums over the Fermi surface are at 300 K, without spin–orbit coupling. The plasma frequency is Drude's, unscreened. All electrons are taken to have one mean free path λ, which isn't calculated. Correlations that make electrons heavier are left out.", "These are the figures of the magnetic order that is given, and can change much with that order.", "The remaining notes are on the crystal's structure and ground state.", "r²SCAN can give a metal moments that are too large, or that the real one lacks, and can choose the wrong order."], "values": {"plasma_frequency_eV": 2.49, "rms_fermi_velocity_1e5_m_per_s": 2.4, "resistivity_times_mean_free_path_1e-16_ohm_m2": 20.4, "lowest_plasma_frequency_eV": 2.37, "highest_plasma_frequency_eV": 2.72, "resistivity_times_mean_free_path_along_best_axis_1e-16_ohm_m2": 18.2, "resistivity_times_mean_free_path_along_worst_axis_1e-16_ohm_m2": 21.7}, "structure": {"cell": {"a": 7.266, "c": 3.711}, "sites": [["Zr", "4g", 0.1763, 0.6763, 0], ["Nb", "2b", 0, 0, 0.5], ["Al", "4h", 0.3752, 0.8752, 0.5]], "relaxed_in": "r²SCAN", "starting_structure": "a calculated one from the Alexandria database"}, "ground_state": {"method": "r²SCAN", "program": "dft", "energy_above_hull_meV_per_atom": 113, "magnetic_order": "antiferromagnetic"}, "notes_on_the_results": {"notes": ["The plasma frequency is 2.37 eV in the ab plane and 2.72 along c, with a root mean square of 2.49. On their own k-mesh, these sums have 0.81 states per eV and atom at the Fermi level.", "The resistivity times λ is 21.7 × 10⁻¹⁶ Ω m² in the ab plane and 18.2 along c, with a harmonic mean of 20.4."]}, "run_times": {"this_property": ["r²SCAN single point with band energies, 5 runs (20 atoms, 250 k-points, spin-polarised): from 24 s (bands at 30 k-points) to 83 s (bands at 320 k-points) on 16 vCPUs, summing to 4.3 min.", "BoltzTraP2, band interpolation and Boltzmann transport, 3 runs (20 atoms, 26 bands): from 4 s (70 irreducible k-points) to 6 s (30 irreducible k-points) on 4 vCPUs (Intel Xeon), summing to 15 s.", "Together these used 70 vCPU-minutes."]}}